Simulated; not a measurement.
{"formula": "VCoNi2", "space_group": "Amm2", "property": "relaxed structure and formation energy", "method": {"name": "r²SCAN", "program": "dft", "known_error": "On magnetic metals in our tests, it missed measured formation enthalpies by 0.08 eV per atom and volumes by 2% on average. Its competing phases and elements may have used any of our builds. Put on one zero, their energies agreed within 0.13 meV per atom in nine of ten, but about one magnetic run in fifty ended in another state."}, "notes": ["A learned potential took the relaxation's first steps, and DFT finished it. No distortion of lower symmetry was looked for, except any that an order of spins or orbitals brings, so the crystal may be unstable against one.", "The hull is built from a list of measured and predicted phases of these elements, in the same method. Most of those were relaxed by a learned potential and then loosely by DFT, which in a few left the potential's cell as it was.", "In our tests the cohesive energies of 22 transition metals missed by 0.4 eV per atom on average, and a compound carries its elements' errors in proportion.", "The states at the Fermi level are averaged over about 0.1 eV.", "A label such as V1 counts that element's sites, in the structure's order.", "The formation energy is relative to bcc V, ferromagnetic fcc Co (lower in r²SCAN than its usual form) and ferromagnetic fcc Ni.", "Our list of phases has no other structure of this formula, so none was compared.", "r²SCAN puts the magnetic metals Cr, Fe and Co too low in energy beside many of their compounds, so one that has been made can seem unstable, most of all where that element is among its competing phases. In our tests, the formation energies of CoSb, Co₂P, Zr₂Co, HfCo₂, FeGe, FeSi and Cr₃Si lay about 0.1 to 0.2 eV per atom above measured ones, but those of Pt's alloys with Cr or Fe (CrPt₃, FePt, FePt₃ and Fe₃Pt) lay about as far below.", "r²SCAN can give a metal moments that are too large, or that the real one lacks, and can choose the wrong order."], "structure": {"cell": {"a": 4.06, "b": 4.999, "c": 8.59}, "sites": [["V", "2a", 0, 0, 0], ["V", "2b", 0.5, 0, 0.3282], ["Co", "4d", 0, 0.2461, 0.7471], ["Ni", "2a", 0, 0, 0.4997], ["Ni", "2b", 0.5, 0, 0.8295], ["Ni", "4e", 0.5, 0.247, 0.581]], "relaxed_in": "r²SCAN", "before_relaxation": {"source": "a guess, made by putting other elements into another crystal's structure, and relaxing or resizing it with learned potentials", "space_group": "Amm2", "cell": {"a": 4.04, "b": 5.015, "c": 8.549}, "sites": [["V", "2a", 0, 0, 0], ["V", "2b", 0.5, 0, 0.3241], ["Co", "4d", 0, 0.2464, 0.7463], ["Ni", "2a", 0, 0, 0.4976], ["Ni", "2b", 0.5, 0, 0.8267], ["Ni", "4e", 0.5, 0.2461, 0.5779]]}}, "values": {"formation_energy_eV_per_atom": -0.151, "energy_above_hull_meV_per_atom": 23, "cohesive_energy_eV_per_atom": 4.83, "band_gap_eV": 0.0, "states_at_fermi_level_per_eV_per_atom": 0.68, "unenhanced_sommerfeld_coefficient_mJ_per_K2_per_mol_of_atoms": 1.59, "density_g_per_cm3": 8.66, "volume_Å3_per_atom": 10.9, "magnetic_order": "antiferromagnetic", "kind_of_order_is_decided_in_this_method": true, "net_moment_μB_per_formula_unit": 0.0, "dimensions_of_bonding": 3, "is_polar": true, "nearest_neighbours_Å": {"Co–Ni": 2.46, "Ni–Ni": 2.47, "V–Co": 2.47, "V–Ni": 2.47}, "neighbours": {"V1": "4 Co (2 at 2.47 and 2 at 2.50 Å) and 8 Ni (4 at 2.49 and 4 at 2.50 Å) [anticuboctahedron]", "V2": "8 Ni (2 at 2.47, 4 at 2.50 and 2 at 2.51 Å) and 4 Co at 2.49 Å [anticuboctahedron]", "Co": "6 Ni (1 at 2.46, 4 at 2.48 and 1 at 2.51 Å), 2 Co at 2.46 and 2.54 Å and 4 V (1 at 2.47, 2 at 2.49 and 1 at 2.50 Å) [anticuboctahedron]", "Ni1": "4 Co (2 at 2.46 and 2 at 2.51 Å), 4 Ni at 2.48 Å and 4 V (2 at 2.50 and 2 at 2.51 Å) [anticuboctahedron]", "Ni2": "4 Ni (2 at 2.47 and 2 at 2.50 Å), 4 Co at 2.48 Å and 4 V at 2.50 Å [anticuboctahedron]", "Ni3": "6 Ni at 2.47 to 2.53 Å, 4 V (1 at 2.47, 2 at 2.49 and 1 at 2.50 Å) and 2 Co at 2.48 Å [anticuboctahedron]"}, "shortest_distances_of_other_pairs_Å": {"V–V": 3.47}, "lowest_mixture_of_other_formulas": [{"formula": "VNi3", "space_group": "I4/mmm", "share_of_atoms": 0.667, "formation_energy_eV_per_atom": -0.223, "structure_is_from": "the Materials Project"}, {"formula": "VCo", "space_group": "Pm-3m", "share_of_atoms": 0.167, "formation_energy_eV_per_atom": -0.155, "structure_is_from": "the Materials Project"}, {"formula": "Co", "share_of_atoms": 0.167}], "energy_above_that_mixture_meV_per_atom": 23}, "notes_on_the_results": {"notes": ["The relaxed crystal is itself among the listed phases, one built by analogy with a form of TaCoNi₂."]}, "run_times": {"relaxation_and_ground_state": ["The learned potential PET-OMat, first guess at the structure, which DFT may not use (8 atoms): 10 s on 4 vCPUs (AMD EPYC).", "r²SCAN single point (8 atoms, 96 k-points, spin-polarised): 66 s on 4 vCPUs (AMD EPYC).", "r²SCAN relaxation, 3 runs (spin-polarised, 6 steps): from 22 s (8 atoms, 504 k-points) to 36 s (16 atoms, 240 k-points) on 16 vCPUs (AMD EPYC), summing to 88 s.", "r²SCAN single point, 6 runs (8 atoms, light settings): from 20 s (504 k-points) to 33 s (504 k-points, spin-polarised) on 4 vCPUs (AMD EPYC), summing to 2.9 min.", "r²SCAN single point, 13 runs (spin-polarised): from 17 s (8 atoms, 504 k-points, light settings) to 58 s (16 atoms, 256 k-points, light settings) on 16 vCPUs (AMD EPYC), summing to 6.1 min.", "r²SCAN single point with band energies (16 atoms, 480 k-points, bands at 236 k-points, spin-polarised): 98 s on 16 vCPUs (AMD EPYC).", "Together these used 2.7 vCPU-hours."]}}